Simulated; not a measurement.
{"formula": "SrTm2O4", "space_group": "Pnma", "property": "surface energy and band edges", "of": {"face": "(1 0 1)", "terminations": ["O, with O at 0.26 Å, Tm at 0.35 Å, O at 0.69 Å and SrO at 1.02 Å beneath it as cut", "O, with Tm at 1.47 Å beneath it as cut"]}, "method": {"name": "r²SCAN on a slab", "program": "our DFT code"}, "notes": ["The cut isn't flat, but goes round some atoms.", "The cut breaks 15.5 Sr–O (2.58 to 2.82 Å) and 7.8 Tm–O (2.21 to 2.23 Å) bonds per nm², for the two new faces together.", "The slab's two sides differ, so its energy and stress are their means, and any pair of numbers is in the order of the terminations.", "The slab is bare and stoichiometric. A learned potential (PET-OMat) chose its cut.", "The remaining notes are on the crystal's structure and ground state.", "Tm is calculated as trivalent, with its 4f electrons held in the core, so their moment and levels are left out. Its PAW file is pslibrary's, regenerated with an added f projector that was set by agreement with VASP.", "Tm's empty 4f level may really lie below the conduction band, and narrow the gap.", "The gap in r²SCAN is usually too narrow, unless a real 4f level lies inside it."], "caution": "Some of these results are doubtful; see the notes after them.", "values": {"mean_surface_energy_J_per_m2": null, "ionisation_energy_eV": null, "electron_affinity_eV": null}, "structure": {"cell": {"a": 9.966, "b": 3.344, "c": 11.744}, "sites": [["Sr", "4c", 0.2467, 0.25, 0.1504], ["Tm", "4c", 0.0745, 0.25, 0.388], ["Tm", "4c", 0.0781, 0.25, 0.8907], ["O", "4c", 0.0747, 0.25, 0.5764], ["O", "4c", 0.2898, 0.25, 0.8296], ["O", "4c", 0.3773, 0.25, 0.5201], ["O", "4c", 0.4827, 0.25, 0.2834]], "relaxed_in": "r²SCAN", "starting_structure": "a measured one from the Crystallography Open Database", "slab": {"atoms": 84, "thickness_A": 22.8, "surface_cell": {"a": 3.34, "b": 15.4, "gamma": 90.0}}}, "ground_state": {"method": "r²SCAN", "program": "our DFT code", "energy_above_hull_meV_per_atom": 0, "magnetic_order_without_4f_moments": "none"}, "notes_on_the_results": {"notes": ["As cut, the slab has an electric field inside, from a polar cut or from charge that passes between its sides, and it wasn't relaxed. Another termination of this face needn't have one. Such a field tilts a slab's levels, and makes its energy depend on its thickness. So its figures are unreliable, and none is given as a value."], "on_the_method": {"known_error": "None applies, since it gives no value."}}, "run_times": {"this_property": ["The learned potential PET-OMat, first guess at the structure, which DFT may not use (28 atoms): 8 s on 4 vCPUs (Intel Xeon).", "The learned potential PET-OMat, screening and relaxations of candidate slabs, 4 runs: from 2.2 min (at most 128 atoms, 1 face) to 11 min (at most 128 atoms, 13 faces) on 16 vCPUs (AMD EPYC), summing to 20 min.", "Our DFT code, r²SCAN relaxation in a fixed cell, 7 runs (cell with vacuum): from 26 s (28 atoms, 10 k-points, 6 steps) to 5.8 min (168 atoms, 6 k-points, 6 steps) on 16 vCPUs, summing to 17 min.", "Our DFT code, r²SCAN single point, 6 runs: from 20 s (28 atoms, 36 k-points) to 43 s (56 atoms, 8 k-points, cell with vacuum) on 4 vCPUs (AMD EPYC), summing to 2.8 min.", "Our DFT code, r²SCAN single point, 11 runs: from 15 s (56 atoms, 18 k-points) to 6.5 min (84 atoms, 68 k-points, cell with vacuum) on 16 vCPUs, summing to 14 min.", "Our DFT code, r²SCAN single point with band energies, 3 runs (cell with vacuum): from 46 s (56 atoms, 18 k-points, bands at 23 k-points) to 5.5 min (168 atoms, 6 k-points, bands at 14 k-points) on 16 vCPUs (AMD EPYC), summing to 8.5 min.", "Our DFT code, r²SCAN single point with band energies, 2 runs (28 atoms, bands at 1 k-point): 14 s (12 k-points) and 15 s (24 k-points) on 4 vCPUs.", "Our DFT code, HSE06 single point, 3 runs: from 76 s (28 atoms, 12 k-points) to 39 min (56 atoms, 8 k-points, cell with vacuum) on 16 vCPUs, summing to 43 min.", "Our DFT code, HSE06 single point (112 atoms, 4 k-points, cell with vacuum): 64 min on 32 vCPUs (AMD EPYC).", "Together these used 62 vCPU-hours.", "These runs were for 5 cuts of its faces together."]}}